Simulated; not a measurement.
{"formula": "Fe5Co", "space_group": "C2/m", "property": "magnetic ground state among collinear orders", "method": {"name": "r²SCAN", "program": "dft", "known_error": "On metals of V to Ni other than oxides and halides in our tests, it told rightly whether a magnet has a net moment or is an antiferromagnet in 82 of 96, made strong magnets' net moments 14% too large on average, and gave moments to 13 of 22 that have no magnetic order. Its competing phases and elements may have used one too. Put on one zero, their energies agreed within 0.13 meV per atom in nine of ten, but about one magnetic run in fifty ended in another state."}, "notes": ["The moments are spins alone, and a site's is that within a sphere whose radius is about 0.4 of its atom's shortest bond.", "A label such as Fe1 counts that element's sites, in the structure's order.", "Moments that are too large can reverse the polarisation's sign, as they do in iron.", "r²SCAN puts the magnetic metals Cr, Fe and Co too low in energy beside many of their compounds, so one that has been made can seem unstable, most of all where that element is among its competing phases.", "In our tests r²SCAN made most magnetic metals' net moments too large, a few by over half. A weak moment can be several times too large, and even a large one may not be real."], "caution": "Some of these results are doubtful; see the notes after them.", "structure": {"cell": {"a": 9.03, "b": 2.843, "c": 5.699, "beta": 108.68}, "sites": [["Fe", "2a", 0, 0, 0], ["Fe", "4i", 0.3366, 0, 0.6653], ["Fe", "4i", 0.3347, 0, 0.1704], ["Co", "2c", 0, 0, 0.5]], "relaxed_in": "r²SCAN", "starting_structure": "a calculated one from the Alexandria database"}, "values": {"magnetic_order": "ferromagnetic", "kind_of_order_is_decided_in_this_method": true, "net_moment_μB_per_formula_unit": 15.05, "magnetisation_T": 2.53, "site_moments_μB": {"Fe1": 2.71, "Fe2": 2.81, "Fe3": 2.85, "Co": 1.9}, "spin_polarisation_at_fermi_level_percent": -51, "list_of_orders": [{"order": "parallel spins", "energy_meV_per_magnetic_atom": 0}, {"order": "spins opposed in half of the Co–Fe2 pairs at 2.44 Å, none of the Fe1–Fe2 pairs at 2.46 Å and none of the Fe2–Fe2 pairs at 2.48 Å", "energy_meV_per_magnetic_atom": 218}, {"order": "spins opposed in none of the Co–Fe2 pairs at 2.44 Å, all of the Fe1–Fe2 pairs at 2.46 Å and none of the Fe2–Fe2 pairs at 2.48 Å", "energy_meV_per_magnetic_atom": 252}, {"order": "spins opposed in all of the Co–Fe2 pairs at 2.44 Å, none of the Fe1–Fe2 pairs at 2.46 Å and all of the Fe2–Fe2 pairs at 2.48 Å", "energy_meV_per_magnetic_atom": 366}]}, "ground_state": {"method": "r²SCAN", "program": "dft", "energy_above_hull_meV_per_atom": 1}, "notes_on_the_results": {"notes": ["By their coarse meshes of k-points, the list's energies can be several meV off.", "The polarisation is averaged over about 0.1 eV, and is negative since it favours the minority spin.", "This is the lowest state found from 25 collinear starts. The list's distances and energies, per Fe or Co atom, are from rougher runs with fewer k-points, on the structure relaxed from parallel spins. With the two compared states relaxed and with the full k-points, the best other state lies 205 meV per Fe or Co atom higher. The list leaves out further states, from +258 up."]}}